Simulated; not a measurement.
{"formula": "Sr(SCN)2", "space_group": "C2/c", "property": "point defect", "of": {"defect": "interstitial H"}, "method": {"name": "r²SCAN supercell at one k-point, searched from several starting structures in PBEsol, corrected for its size, and set against HSE06's band edges", "program": "VASP 6.6.1, with our DFT code for the band edges and the permittivity, and pydefect 0.10.1 for the correction"}, "notes": ["Charges from +1 to −1 were calculated, in a supercell of 56 atoms whose images lie 10.5 Å apart. There, at one mean-value k-point, away from Γ, VASP relaxed eleven defect structures with PBEsol, and then, with r²SCAN, the best at each charge that the defect held. A relaxation stops, often at its first step in the second functional, once it is predicted to gain under 4 meV more in the first or 8 meV in the second, and that gain is counted. One that runs out of steps may have up to 50 meV left. The size correction (after Kumagai and Oba) uses a static permittivity of 5.4 to 6.9 by axis.", "Only its likeliest places were calculated, so a lower one may have been missed. Only the nearest neighbours are listed, so longer bonds may be left out. HSE06 often makes so wide a gap too narrow, by a few tenths of an eV or, in the widest, by over 2 eV, so levels may lie further from one edge or both than is given, and one just inside the true gap may be missed. The edges' error also passes into the formation energies of charged states, and of those with a shallow or localised carrier.", "The remaining notes are on the crystal's structure and ground state.", "The gap in r²SCAN is typically 20 to 30% too narrow, by our tests."], "caution": "Some of these results are doubtful; see the notes after them.", "structure": {"cell": {"a": 10.012, "b": 6.613, "c": 8.127, "beta": 90.42}, "sites": [["Sr", "4e", 0, 0.095, 0.25], ["C", "8f", 0.1182, 0.3594, 0.8957], ["N", "8f", 0.0592, 0.2187, 0.9467], ["S", "8f", 0.2012, 0.4502, 0.3228]], "relaxed_in": "r²SCAN", "starting_structure": "a measured one from the Crystallography Open Database"}, "values": {"host_band_gap_eV": 5.01, "stable_charges": [1, 0, -1], "transition_levels": [{"charges": "+1/0", "above_valence_band_eV": 2.3, "below_conduction_band_eV": 2.71}, {"charges": "0/-1", "above_valence_band_eV": 2.58, "below_conduction_band_eV": 2.43}], "formation_energy_with_fermi_level_at_valence_band_top_eV": {"+1": -0.26, "0": 2.04, "-1": 4.62}, "formation_energy_with_fermi_level_in_mid_gap_eV": 2.04, "growth_for_these_energies": {"favours_the_defect": "most", "chemical_potentials_from_elements_at_0_K_eV": {"H": -0.71}, "in_equilibrium_with": ["H₂ gas at 1000 K and 1 bar"]}, "unpaired_electrons": {"+1": 0, "0": 1, "-1": 0}, "capture_of_a_carrier": {"charge_before": -1, "captures": "hole", "zero_phonon_line_eV": 2.58, "relaxation_energy_eV": 1.0, "mean_phonon_energy_meV": 55, "huang_rhys_factor": null, "classical_barrier_to_nonradiative_capture_eV": 0.63, "emission_peak_if_radiative_eV": 1.58, "emission_width_at_300_K_eV": 0.62}}, "ground_state": {"method": "r²SCAN", "program": "our DFT code", "energy_above_hull_meV_per_atom": 144, "magnetic_order": "none"}, "notes_on_the_results": {"notes": ["Aligned by the mean electrostatic potential, HSE06's valence-band top lies 0.41 eV below r²SCAN's, and its conduction-band bottom 0.35 eV above r²SCAN's, whose gap is 4.25 eV with the supercell's settings. Unless it is said below, a deep level stays put while those edges move, so its depth changes by that edge's shift.", "At a charge of +1, it has 1 N at 1.03 Å. At a charge of 0, with one unpaired electron and 68% of the atoms' spin on one C, it has 1 N at 1.03 Å. At a charge of −1, it has 1 N at 1.02 Å, and one C atom has moved 1.2 Å towards it.", "At a charge of −1 the defect can capture a hole from the valence-band top, which frees 2.58 eV. The atoms then move, by 9.1 amu^½ Å in mass-weighted distance, and give 1.00 eV to phonons, so the emission peaks at 1.58 eV. Of that relaxation, 0.27 eV is the correction for the cell's size, mostly for the ions' polarisation beyond it. The motion and its forces are only those within the cell. By the forces that set off that motion, the phonons' mean energy is 55 meV, and so the Huang–Rhys factor is 18. That makes the band 0.55 eV wide at half its height in the cold, and 0.62 eV at 300 K. The two states' parabolas cross 0.63 eV up, which is the classical barrier to capture without light. Any error in HSE06's gap passes into these energies. Stiff modes rule the phonons' mean energy, and far softer ones the atoms' motion, so that Huang–Rhys factor can't be trusted. The hole is taken from its band's edge, though by this method it first traps itself in this crystal, by 0.36 eV, which would lower the zero-phonon line by as much. In our tests in GaN, this method's emission peaks were 0.15 to 0.9 eV too low.", "In r²SCAN the lowest state at a charge of −1 came from the proton's own structure, and lies 0.07 eV below the best from the other starting structures. From +1 to that state the H stays bonded to N, and the highest filled orbital then has its largest share, 61%, on one N.", "H is bonded at −1 as it is at +1, so it isn't a hydride there, and the two electrons are on the host.", "H₂ is taken as no richer than at 1000 K and 1 bar, and all else is at 0 K. Steam and hydrogen's other gaseous compounds are counted only as solids at 0 K, so in a crystal that hydrogen reduces easily the true formation energy is higher. With the Fermi level less than 0.26 eV above the valence-band top, or less than 0.39 eV below the conduction-band bottom, its energy is below zero, so it would form until it had pushed the Fermi level back."], "on_the_method": {"known_error": "This sort of defect wasn't checked systematically, but donors' levels deeper than 0.1 eV were 0.4 eV from measured ones on average, and anion vacancies' 0.6 eV; formation energies were 0.5 eV off for Schottky and Frenkel pairs, nearly all in halides, and a like calculation of neutral oxygen vacancies was 0.8 eV off."}}, "run_times": {"this_property": ["Our DFT code, r²SCAN single point (14 atoms, 45 k-points): 9 s on 4 vCPUs (AMD EPYC).", "Our DFT code, HSE06 single point with band energies (14 atoms, 24 k-points, bands at 8 k-points): 95 s on 16 vCPUs (AMD EPYC).", "Our DFT code, r²SCAN single point with band energies (14 atoms, 75 k-points, bands at 4 k-points): 10 s on 4 vCPUs (AMD EPYC).", "Our DFT code, r²SCAN DFPT Γ-point phonons, permittivity and Born charges with their ground state (14 atoms, 45 k-points, further k-points of its own for the field's response): 19 s on 16 vCPUs (AMD EPYC).", "pydefect, finite-size charge corrections, 13 runs: 2 to 3 s each on 4 vCPUs, summing to 29 s.", "Its runs, timed or not, include those on the perfect crystal, and any on an element, but not those behind its hull of competing phases."]}}